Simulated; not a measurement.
{"formula": "Cu2HgSiTe2S2", "space_group": "C2", "property": "lattice thermal conductivity", "of": {"temperature_K": 600}, "method": {"name": "the phonons' Boltzmann equation with three-phonon, four-phonon and isotope scattering, and wave-like tunnelling between branches, on forces from r²SCAN", "program": "The DFT code, phono3py 4.13 and FourPhonon 1.3, with our own scripts for the force constants", "known_error": "In our tests near 300 K, some in PBEsol, crystals that were too anharmonic for this method or had imaginary modes came out at 0.3 to 4 times the measured value."}, "notes": ["Te and S are ordered here on sites with like surroundings, over which a real sample may mix them at random. The conductivity is the ordered model's. Scattering by disorder is left out, so the disordered alloy's may be several times lower, above all where it mixes unlike masses.", "Wavevectors q are in the reciprocal axes of the conventional cell.", "The values leave out spin–orbit coupling.", "The remaining notes are on the crystal's structure and ground state.", "r²SCAN puts Cu's and Ag's filled d levels too high, so such a compound's gap is typically 0.6 to 1.1 eV too narrow, and can close."], "caution": "Some of these results are doubtful; see the notes after them.", "values": {"conductivity_W_per_m_K": null}, "structure": {"cell": {"a": 12.314, "b": 5.816, "c": 5.8, "beta": 116.01}, "sites": [["Cu", "4c", 0.2499, 0, 0.3033], ["Hg", "2a", 0, 0.5007, 0], ["Si", "2b", 0, 0.0482, 0.5], ["Te", "4c", 0.1412, 0.7927, 0.861], ["S", "4c", 0.1261, 0.2376, 0.4032]], "relaxed_in": "r²SCAN", "starting_structure": "a calculated one from the Open Quantum Materials Database"}, "ground_state": {"method": "r²SCAN", "program": "dft", "energy_above_hull_meV_per_atom": 76, "magnetic_order": "none"}, "notes_on_the_results": {"notes": ["The conductivity isn't settled, since in displacements as large as thermal motion's at 600 K the cubic forces are 31.8% of the harmonic ones, and we trust force constants of the lattice at rest only up to 30%. The fitted force constants give no imaginary phonon.", "Its phonons' widths are on average 8.9% of their frequencies, where we trust this perturbation theory only up to 8%. Without four-phonon scattering, whose calculated rates are unsure once they are so high, the mean width would be 4.8%. The solution itself came to 0.62 W/(m K), as a mean over directions. That and the figures below may be far off, and count as no values. In our tests, crystals that were too anharmonic mostly came out at 0.4 to 0.9 times their measured conductivities, but CuI at 4 times. The force constants were fitted to the forces in 178 randomly displaced supercells, with Born charges found by perturbation theory with r²SCAN.", "By direction, the solution came to 0.56 W/(m K) along a, 0.65 along b and 0.72 along c, and its principal values are 0.49, 0.65 and 0.73. The lowest lies 7° from the normal to b and c.", "The heat capacity is 1.74 MJ/(m³ K). In displacements as large as classical thermal motion's, the cubic forces are 32% of the harmonic ones. The strongest bonds set that figure, which says little of a loosely held atom. Over all the modes, most of which carry little heat, the phonons' widths are on average 8.9% of their frequencies, and would be 4.8% without four-phonon scattering. Four-phonon collisions make 37% of the scattering of those that carry the heat.", "Half of the heat is carried by phonons below 22 cm⁻¹, and nine tenths below 69, in a spectrum that reaches 481 and whose widest gap runs from 280 to 352. Half is carried by free paths of over 27 nm, in modes that hold 0.25% of the heat capacity. Half is carried by phonons that are faster than 1.7 km/s, and half by those that live longer than 13 ps. These medians follow whichever modes still carry the heat, so more scattering can raise them.", "By frequency, in steps of 10 cm⁻¹ from zero, the shares of the heat are 3, 39, 24, 8, 5, 8, 3, 2, 3 and 1%, with 5% above 100. By branch, counted from the lowest at each wavevector, the first 6 carry 33, 31, 11, 7, 6 and 2%, and the other 18 together 9%.", "These are the 8 modes with the largest shares of the heat on this mesh of 1,210 wavevectors, each with its number of equivalent wavevectors, its frequency, speed and lifetime, and their joint share: branch 1 at q = (0, 0, 1/11), ×2, 11 cm⁻¹, 2.2 km/s, 92 ps, 6.1%; branch 2 at q = (0, 1/11, 0), ×2, 13 cm⁻¹, 2.3 km/s, 64 ps, 4.4%; branch 2 at q = (0, 1/11, 1/11), ×4, 17 cm⁻¹, 2.4 km/s, 33 ps, 4.3%; branch 1 at q = (1/5, 0, −1/11), ×2, 9 cm⁻¹, 1.7 km/s, 73 ps, 2.9%; branch 2 at q = (1/5, 1/11, −1/11), ×4, 16 cm⁻¹, 2.1 km/s, 26 ps, 2.7%; branch 1 at q = (1/5, 1/11, −1/11), ×4, 15 cm⁻¹, 1.7 km/s, 37 ps, 2.6%; branch 2 at q = (0, 0, 1/11), ×2, 14 cm⁻¹, 2.3 km/s, 35 ps, 2.5%; branch 3 at q = (0, 0, 1/11), ×2, 22 cm⁻¹, 3.5 km/s, 13 ps, 2.2%. The modes nearest Γ also stand for the longer waves that the mesh misses, so their shares, and those of the lowest frequencies, depend on the mesh. The four-phonon rates are sampled at random, so the lifetime and share of a mode that is scattered mostly that way can be far off.", "It would be 65% higher without four-phonon scattering, the same with one isotope of each element, and the same by relaxation times, which treat every collision as resisting the flow. Tunnelling between modes gives 20% of it, or 0.13 W/(m K), which is left out of the shares of the heat above. Our own correction for the longest sound waves, which phono3py's mesh samples poorly, gives 15% of the conductivity. In grains of 100 nm, whose walls scatter every phonon, it is 0.49 W/(m K), or 79% as much. That includes 0.13 W/(m K) of tunnelling, which was calculated again with the walls' scattering added to the modes' widths. Of the heat in those grains, tunnelling aside, half is carried below 26 cm⁻¹ and nine tenths below 82, and the lowest three branches carry 66%. With tunnelling, the conductivity within such a grain is 0.45 W/(m K) along a, 0.51 along b and 0.53 along c. Tunnelling isn't calculated again for the mean values without four-phonon scattering and with one isotope of each element, but is held at 0.13 W/(m K).", "By the fitted force constants, the lowest optical mode at Γ is 37 cm⁻¹, with 58% of its kinetic energy on Hg, 22% on Te and 16% on Cu; and the lowest mode of the waves that double the cell, at the zone-boundary point q = (1, 0, 0), is 30 cm⁻¹, with 83% of its kinetic energy on Hg. Under 40 cm⁻¹ the fit can be off by tens of cm⁻¹, and can hide a weak instability. A mode can be low because its atoms are heavy, so these shares needn't show which atom is held most loosely.", "At 600 K its phonons are strongly damped. Heat then also shifts their frequencies, which is left out, and can change the value by a third or more.", "A separate calculation of its harmonic spectrum, by frozen waves, found no imaginary mode at its own wavevectors."]}, "run_times": {"this_property": ["Drawing of randomly displaced supercells: 1 s on 4 vCPUs (AMD EPYC).", "r²SCAN single point, 182 runs: from 11 s (24 atoms, 32 k-points) to 76 s (40 atoms, 60 k-points) on 16 vCPUs, summing to 66 min.", "r²SCAN DFPT permittivity and Born charges with their ground state (8 atoms, 216 k-points, further k-points of its own for the field's response): 97 s on 16 vCPUs (AMD EPYC).", "phono3py and FourPhonon, phonon Boltzmann transport with three-phonon scattering and randomly sampled four-phonon processes, after a fit of force constants to given forces (8 atoms, 1,210 three-phonon q-points): 6.7 min on 16 vCPUs (AMD EPYC).", "Together these used 20 vCPU-hours."]}}